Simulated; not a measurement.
{"title": "The resistivity that Cu3Al's own point defects add", "method": "Plane-wave PAW DFT, at 570 eV with a Fermi–Dirac smearing of 0.1 eV. In a small cell of 64 sites, r²SCAN relaxed each defect from one or more shaken starts with no symmetry, and the lowest end was searched for lower electronic and magnetic states in each functional but LAK, which is run without spin, and only where r²SCAN finds no moment. A moment that gains under 0.01 eV is dropped. That form, and up to two within 0.2 eV of it, were then relaxed with their symmetry held in a large cell of 192 sites at the crystal's own lattice, which chose between them. The resistivity is that of a lone defect in the infinite metal, to all orders in the large cell's self-consistent potential (on 4×4×4 k-points), and is averaged over its equivalent sites and orientations. One at.% is one defect for each 100 of the crystal's atoms. PBEsol, RPBE and LAK take the same structure, scaled to their own volume of the crystal. It's the cold, dilute limit, with no phonons, clusters or Kondo effect, and with no spin–orbit coupling unless that is named.", "our tests": "In our r²SCAN tests on about ten symmetric defects in six good metals, a denser mesh or a smearing of 0.04 eV changed the resistivity by at most 2%, and a cell of half the size by at most 4% (or 5% for one very weak scatterer). On 28 impurities' places, about twice as many fresh starts of the same kinds found nothing lower by more than about 0.01 eV, but other kinds of start often did. The functionals' spread is no bound on the error.", "lab check": "This method passed its lab check on elemental metals. The main method differed from the measured residual resistivities of 67 solutes and vacancies, in 12 elemental metals, by 30% on average, where our limit for passing is 35%. The 6 vacancies were off by a factor of 1.6 on average (5 too high), and the 12 solutes in cobalt by a factor of 1.6 on average (11 too low). The worst was a magnetic solute, too low by a factor of 4.9 in r²SCAN, but within a quarter in three other functionals. The main method differed from 6 less certain values, among them Ru's only two, by a factor of 2.3 on average. We found no measurement for Rh, Ir or a compound.", "host": {"formula": "Cu3Al", "structure": "space group Pmmn", "space group": "Pmmn (59)", "a, b and c in r²SCAN, Å": [4.187, 5.14, 4.477]}, "defects": [{"defect": "Al begun between the sites, with a host atom displaced", "the added resistivity in the dilute limit, in µΩ·cm per at.%, as a mean over directions": {"r²SCAN": 8.69, "PBEsol": 8.48, "RPBE": 7.6, "LAK": 8.61}, "the methods' range, as % of their mean": 13, "that resistivity along each axis, in r²SCAN": {"a": 6.45, "b": 11.2, "c": 8.42}, "that resistivity from the small cell, in r²SCAN": {"relaxed": 10.2}, "the relaxed defect, in r²SCAN": {"nearest atoms' distances from it, Å (and those of their sites in the perfect crystal)": ["1 Cu at 2.53 (0.10)", "1 Cu at 2.55 (2.51)", "1 Cu at 2.56 (2.52)", "1 Cu at 2.58 (2.60)", "1 Cu at 2.59 (2.54)", "1 Cu at 2.60 (2.59)", "1 Cu at 2.61 (2.50)", "1 Cu at 2.61 (2.57)", "1 Cu at 2.65 (2.69)", "1 Al at 2.72 (2.63)", "1 Al at 2.74 (2.49)", "1 Al at 2.74 (2.60)", "1 Al at 2.75 (2.64)"], "largest move of a host atom, Å": 2.61, "swelling of the crystal at a fixed number of sites, Å³, from the stress": 26.2, "Bader charge, e": 1.44, "host atoms' median Bader charges, e": {"Al": 1.72}}, "search": {"starts": 8, "of which ended in this form": 1, "next lowest ends, in r²SCAN": [{"eV higher, in the large cell": 0.07, "nearest atoms": {"Cu": 8, "Al": 4}, "shortest distance, Å": 2.49}, {"eV higher, in the large cell": 0.13, "nearest atoms": {"Cu": 8, "Al": 4}, "shortest distance, Å": 2.48}, {"eV higher, in the small cell": 0.03, "nearest atoms": {"Cu": 8, "Al": 3}, "shortest distance, Å": 2.39}]}, "doubts": ["Some of these results are doubtful; see the notes after them."], "notes_on_the_results": {"doubts": ["The small cell's value is 17% higher, so the large one's may not have converged.", "A host atom has moved 2.61 Å from its site, so the name says only how the defect began, and the method is less reliable for it.", "Its r²SCAN energy of formation is about 0.3 eV lower than in the small cell, and so may not have converged.", "Even the large cell's outer half moves by 0.04 Å (rms), where under 0.01 is usual, so the defect's resistivity and energy may depend on the cell.", "Another form lies within 0.04 eV, and may be the real one."]}}, {"defect": "Cu between the sites", "the added resistivity in the dilute limit, in µΩ·cm per at.%, as a mean over directions": {"r²SCAN": 6.24, "PBEsol": 6.07, "RPBE": 5.43, "LAK": 6.27}, "the methods' range, as % of their mean": 14, "that resistivity along each axis, in r²SCAN": {"a": 5.49, "b": 6.86, "c": 6.37}, "that resistivity from the small cell, in r²SCAN": {"relaxed": 5.28}, "the relaxed defect, in r²SCAN": {"nearest atoms' distances from it, Å (and those of their sites in the perfect crystal)": ["1 Cu at 2.14 (1.33)", "2 Cu at 2.21 (1.75)", "2 Cu at 2.28 (2.02)", "1 Al at 2.41 (2.34)", "1 Al at 2.58 (2.71)"], "largest move of a host atom, Å": 0.81, "swelling of the crystal at a fixed number of sites, Å³, from the stress": 22.5, "Bader charge, e": -0.82, "host atoms' median Bader charges, e": {"Al": 1.71}}, "search": {"starts": 4, "of which ended in this form": 2, "next lowest ends, in r²SCAN": [{"eV higher, in the large cell": 0.0, "nearest atoms": {"Cu": 5, "Al": 3}, "shortest distance, Å": 2.14}, {"eV higher, in the large cell": 0.1, "nearest atoms": {"Cu": 4, "Al": 2}, "shortest distance, Å": 2.14}]}, "doubts": ["Some of these results are doubtful; see the notes after them."], "notes_on_the_results": {"doubts": ["The small cell's value is 15% lower, so the large one's may not have converged.", "A host atom has moved 0.81 Å from its site, so the name says only how the defect began, and the method is less reliable for it.", "Another form lies within 0.04 eV, and may be the real one."]}}, {"defect": "a vacancy on the Al site", "the added resistivity in the dilute limit, in µΩ·cm per at.%, as a mean over directions": {"r²SCAN": 6.87, "PBEsol": 6.5, "RPBE": 6.55, "LAK": 7.42}, "the methods' range, as % of their mean": 13, "that resistivity along each axis, in r²SCAN": {"a": 5.02, "b": 7.87, "c": 7.72}, "that resistivity from the small cell, in r²SCAN": {"relaxed": 6.88, "with the host's atoms left on their sites": 7.16}, "the relaxed defect, in r²SCAN": {"nearest atoms' distances from the empty site, Å (and those of their sites in the perfect crystal)": ["2 Cu at 2.52 (2.57)", "6 Cu at 2.54 (2.57)", "2 Cu at 2.54 (2.58)", "2 Cu at 2.55 (2.59)"], "largest move of a host atom, Å": 0.05, "swelling of the crystal at a fixed number of sites, Å³, from the stress": -5.4}, "search": {"starts": 1}, "doubts": ["Some of these results are doubtful; see the notes after them."], "notes_on_the_results": {"doubts": ["These values are the plain vacancy's, which is metastable. "]}}, {"defect": "a vacancy on the Cu site 2b", "the added resistivity in the dilute limit, in µΩ·cm per at.%, as a mean over directions": {"r²SCAN": 3.11, "PBEsol": 2.99, "RPBE": 2.79, "LAK": 3.12}, "the methods' range, as % of their mean": 11, "that resistivity along each axis, in r²SCAN": {"a": 2.53, "b": 3.62, "c": 3.18}, "that resistivity from the small cell, in r²SCAN": {"relaxed": 3.12, "with the host's atoms left on their sites": 3.52}, "the relaxed defect, in r²SCAN": {"nearest atoms' distances from the empty site, Å (and those of their sites in the perfect crystal)": ["2 Al at 2.49 (2.57)", "2 Al at 2.50 (2.57)", "2 Cu at 2.55 (2.57)", "4 Cu at 2.57 (2.57)", "2 Cu at 2.62 (2.59)"], "largest move of a host atom, Å": 0.08, "swelling of the crystal at a fixed number of sites, Å³, from the stress": -3.5}, "search": {"starts": 1}}, {"defect": "a vacancy on the Cu site 4e", "the added resistivity in the dilute limit, in µΩ·cm per at.%, as a mean over directions": {"r²SCAN": 3.32, "PBEsol": 3.2, "RPBE": 2.99, "LAK": 3.34}, "the methods' range, as % of their mean": 11, "that resistivity along each axis, in r²SCAN": {"a": 2.57, "b": 3.62, "c": 3.76}, "that resistivity from the small cell, in r²SCAN": {"relaxed": 3.26, "with the host's atoms left on their sites": 3.58}, "the relaxed defect, in r²SCAN": {"nearest atoms' distances from the empty site, Å (and those of their sites in the perfect crystal)": ["2 Al at 2.51 (2.57)", "1 Al at 2.52 (2.58)", "1 Cu at 2.52 (2.57)", "1 Al at 2.53 (2.59)", "2 Cu at 2.56 (2.56)", "2 Cu at 2.56 (2.57)", "1 Cu at 2.57 (2.56)", "1 Cu at 2.59 (2.58)", "1 Cu at 2.61 (2.59)"], "largest move of a host atom, Å": 0.06, "swelling of the crystal at a fixed number of sites, Å³, from the stress": -3.4}, "search": {"starts": 1}}, {"defect": "Al on the Cu site 2b", "the added resistivity in the dilute limit, in µΩ·cm per at.%, as a mean over directions": {"r²SCAN": 2.47, "PBEsol": 2.39, "RPBE": 2.23, "LAK": 2.46}, "the methods' range, as % of their mean": 10, "that resistivity along each axis, in r²SCAN": {"a": 1.65, "b": 2.9, "c": 2.86}, "that resistivity from the small cell, in r²SCAN": {"relaxed": 2.46, "with the host's atoms left on their sites": 3.04}, "the relaxed defect, in r²SCAN": {"nearest atoms' distances from it, Å (and those of their sites in the perfect crystal)": ["2 Cu at 2.52 (2.49)", "4 Cu at 2.54 (2.55)", "2 Cu at 2.62 (2.67)", "2 Al at 2.67 (2.57)", "2 Al at 2.70 (2.62)"], "largest move of a host atom, Å": 0.1, "distance from the site's middle, Å": 0.09, "swelling of the crystal at a fixed number of sites, Å³, from the stress": 4.0}, "search": {"starts": 1}}, {"defect": "Al on the Cu site 4e", "the added resistivity in the dilute limit, in µΩ·cm per at.%, as a mean over directions": {"r²SCAN": 2.52, "PBEsol": 2.46, "RPBE": 2.28, "LAK": 2.48}, "the methods' range, as % of their mean": 10, "that resistivity along each axis, in r²SCAN": {"a": 1.57, "b": 3.0, "c": 2.99}, "that resistivity from the small cell, in r²SCAN": {"relaxed": 2.48, "with the host's atoms left on their sites": 3.11}, "the relaxed defect, in r²SCAN": {"nearest atoms' distances from it, Å (and those of their sites in the perfect crystal)": ["2 Cu at 2.53 (2.53)", "1 Cu at 2.54 (2.53)", "1 Cu at 2.55 (2.56)", "3 Cu at 2.57 (2.58)", "1 Cu at 2.59 (2.63)", "1 Al at 2.67 (2.54)", "2 Al at 2.68 (2.58)", "1 Al at 2.72 (2.62)"], "largest move of a host atom, Å": 0.12, "swelling of the crystal at a fixed number of sites, Å³, from the stress": 3.9}, "search": {"starts": 1}}, {"defect": "Cu on the Al site", "the added resistivity in the dilute limit, in µΩ·cm per at.%, as a mean over directions": {"r²SCAN": 2.77, "PBEsol": 2.66, "RPBE": 2.61, "LAK": 2.91}, "the methods' range, as % of their mean": 11, "that resistivity along each axis, in r²SCAN": {"a": 1.77, "b": 3.11, "c": 3.42}, "that resistivity from the small cell, in r²SCAN": {"relaxed": 2.75, "with the host's atoms left on their sites": 2.81}, "the relaxed defect, in r²SCAN": {"nearest atoms' distances from it, Å (and those of their sites in the perfect crystal)": ["2 Cu at 2.55 (2.57)", "6 Cu at 2.56 (2.57)", "4 Cu at 2.57 (2.58)"], "largest move of a host atom, Å": 0.02, "swelling of the crystal at a fixed number of sites, Å³, from the stress": -2.4, "Bader charge, e": 0.01, "host atoms' median Bader charges, e": {"Al": 1.69}}, "search": {"starts": 1}}], "off its composition": {"about": "The host's chemical potentials are those of dilute vacancies and antisites (and of any self-interstitials that were calculated) at a low temperature. An excess is held by the commonest of them, as long as that has under 2% of its sites at 400 °C. Near that limit, or near a switch, several defects share it. In our tests the given value was then up to 45% off at that limit, and up to severalfold or more at a switch. No second phase is allowed for, so a real compound may not get that far off its composition.", "energies of formation at the exact composition, eV": {"Al begun between the sites, with a host atom displaced": {"r²SCAN": 3.63, "PBEsol": 3.62, "RPBE": 3.19}, "Cu between the sites": {"r²SCAN": 3.39, "PBEsol": 3.39, "RPBE": 3.0}, "a vacancy on the Al site": {"r²SCAN": 1.54, "PBEsol": 1.67, "RPBE": 1.31}, "a vacancy on the Cu site 2b": {"r²SCAN": 1.0, "PBEsol": 1.03, "RPBE": 0.88}, "a vacancy on the Cu site 4e": {"r²SCAN": 1.05, "PBEsol": 1.07, "RPBE": 0.92}, "Al on the Cu site 2b": {"r²SCAN": 0.4, "PBEsol": 0.42, "RPBE": 0.35}, "Al on the Cu site 4e": {"r²SCAN": 0.37, "PBEsol": 0.39, "RPBE": 0.33}, "Cu on the Al site": {"r²SCAN": 0.37, "PBEsol": 0.39, "RPBE": 0.33}}, "an excess of Cu": {"is held by": {"r²SCAN": "Cu on the Al site", "PBEsol": "Cu on the Al site", "RPBE": "Cu on the Al site"}, "added resistivity in the dilute limit, µΩ·cm for each at.% more Cu": {"r²SCAN": 2.77, "PBEsol": 2.66, "RPBE": 2.61}}, "an excess of Al": {"is held by": {"r²SCAN": "Al on the Cu site 4e", "PBEsol": "Al on the Cu site 4e", "RPBE": "Al on the Cu site 4e"}, "added resistivity in the dilute limit, µΩ·cm for each at.% more Al": {"r²SCAN": 2.52, "PBEsol": 2.46, "RPBE": 2.28}}}, "series": ["The resistivity of compounds for wiring that are off their composition", "The resistivity of self-interstitials in conductors for wiring", "The resistivity of vacancies in conductors for wiring", "The resistivity of antisites in conductors for wiring"], "structures, in r²SCAN": {"crystal": {"primitive vectors, Å": [[-4.1871, 0.0, 0.0], [0.0, 0.0, -4.4774], [0.0, -5.1395, 0.0]], "atoms, Å": ["Al 0 0 -1.4999", "Al -2.0935 -2.5698 -2.9775", "Cu 0 -2.5698 -1.4883", "Cu -2.0935 0 -2.9892", "Cu 0 -3.8501 -3.7419", "Cu 0 -1.2894 -3.7419", "Cu -2.0935 -3.8592 -0.7356", "Cu -2.0935 -1.2803 -0.7356"], "supercell, in primitive vectors": [[0, 2, 2], [0, -2, 2], [3, -2, 0]]}, "Al begun between the sites, with a host atom displaced": {"place in the crystal, Å": [-2.109, -1.319, -0.649], "nearest atoms, from there": ["Al 0 0 0", "Cu -1.483 -1.634 1.244", "Cu 0.019 1.343 2.172", "Cu 2.174 0.064 1.354", "Cu 0.007 2.574 -0.088", "Cu 0.105 -2.578 -0.224", "Cu 2.124 -1.21 -0.872", "Cu -2.203 0.466 1.311", "Cu -2.101 -1.191 -0.982", "Cu 0.027 1.294 -2.307", "Al 2.178 1.365 -0.889", "Al 0.353 -1.184 2.446", "Al -2.14 1.426 -0.958", "Al 0.024 -1.28 -2.436", "Cu 2.143 -2.526 1.361", "Cu 2.118 2.619 1.378", "Cu -2.081 2.8 1.366", "Cu -2.075 0.056 -3.14", "Cu 2.127 0.045 -3.113", "Cu -4.192 0.059 -0.123", "Cu 4.228 0.053 -0.095", "Cu -0.091 -3.748 2.074", "Cu -2.021 -1.225 3.617", "Al 2.12 1.306 3.626", "Al -2.083 1.367 3.635", "Al 0.027 3.907 2.141", "Al -2.025 -3.849 -0.991"]}, "Cu between the sites": {"place in the crystal, Å": [-1.169, 0.0, 0.528], "nearest atoms, from there": ["Cu 0 0 0", "Cu -1.552 0 1.476", "Cu 1.477 1.636 0.156", "Cu 1.477 -1.636 0.156", "Cu -1.035 -1.393 -1.475", "Cu -1.035 1.393 -1.475", "Al 1.224 0 -2.077", "Al 1.087 0 2.342", "Al -0.868 2.467 0.926", "Al -0.868 -2.467 0.926", "Cu -3.069 1.305 0.138", "Cu -3.069 -1.305 0.138", "Cu 3.267 0 0.926", "Cu 1.158 -2.604 -2.071", "Cu 1.158 2.604 -2.071", "Cu -0.93 0 -3.575", "Al -3.076 0 -2.074", "Cu -0.929 1.323 3.34", "Cu -0.929 -1.323 3.34", "Cu 1.191 2.589 2.457", "Cu 1.191 -2.589 2.457", "Cu 3.352 1.282 -1.322", "Cu 3.352 -1.282 -1.322", "Cu 1.172 3.984 0.199", "Cu 1.172 -3.984 0.199", "Cu -0.927 -3.879 -1.278", "Cu -0.927 3.879 -1.278"]}, "a vacancy on the Al site": {"place in the crystal, Å": [0.0, 0.0, -1.5], "nearest atoms, from there": ["Cu 0 -2.521 0.008", "Cu 0 2.521 0.008", "Cu -2.065 0 -1.474", "Cu 2.065 0 -1.474", "Cu -2.067 -1.266 0.754", "Cu -2.067 1.266 0.754", "Cu 2.067 1.266 0.754", "Cu 2.067 -1.266 0.754", "Cu 0 1.262 2.209", "Cu 0 -1.262 2.209", "Cu 0 -1.275 -2.21", "Cu 0 1.275 -2.21", "Al -2.084 -2.555 -1.472", "Al -2.084 2.555 -1.472", "Al 2.084 2.555 -1.472", "Al 2.084 -2.555 -1.472", "Cu -2.084 0 2.967", "Cu 2.084 0 2.967", "Al -4.176 0 -0.003", "Al 4.176 0 -0.003", "Cu 0 3.829 2.226", "Cu 0 -3.829 2.226"]}, "a vacancy on the Cu site 2b": {"place in the crystal, Å": [0.0, -2.57, -1.488], "nearest atoms, from there": ["Al 0 2.486 -0.02", "Al 0 -2.486 -0.02", "Al -2.041 0 -1.445", "Al 2.041 0 -1.445", "Cu 0 -1.264 2.217", "Cu 0 1.264 2.217", "Cu -2.089 -1.282 0.77", "Cu -2.089 1.282 0.77", "Cu 2.089 -1.282 0.77", "Cu 2.089 1.282 0.77", "Cu 0 -1.278 -2.282", "Cu 0 1.278 -2.282", "Cu -2.076 2.544 -1.486", "Cu -2.076 -2.544 -1.486", "Cu 2.076 -2.544 -1.486", "Cu 2.076 2.544 -1.486", "Al -2.089 0 2.987", "Al 2.089 0 2.987", "Cu -4.173 0 0.004", "Cu 4.173 0 0.004", "Cu 0 -3.837 2.217", "Cu 0 3.837 2.217", "Cu -2.088 -3.838 0.753", "Cu -2.088 3.838 0.753", "Cu 2.088 -3.838 0.753", "Cu 2.088 3.838 0.753"]}, "a vacancy on the Cu site 4e": {"place in the crystal, Å": [0.0, -3.85, -3.742], "nearest atoms, from there": ["Al -2.041 1.249 0.742", "Al 2.041 1.249 0.742", "Al 0 -1.272 -2.174", "Cu 0 1.268 -2.178", "Al 0 -1.258 2.193", "Cu -2.091 -0.011 -1.473", "Cu 2.091 -0.011 -1.473", "Cu -2.083 -1.297 0.736", "Cu 2.083 -1.297 0.736", "Cu 0 2.569 0.01", "Cu 0 -2.593 0.008", "Cu 0 1.3 2.266", "Cu -2.081 2.556 -1.461", "Cu 2.081 2.556 -1.461", "Cu -2.086 -2.56 -1.465", "Cu 2.086 -2.56 -1.465", "Cu -2.076 -0.011 2.973", "Cu 2.076 -0.011 2.973", "Cu -4.171 -0.001 -0.001", "Cu 4.171 -0.001 -0.001", "Al -2.089 1.286 -3.703", "Al 2.089 1.286 -3.703", "Cu -2.092 3.846 0.755", "Cu 2.092 3.846 0.755", "Al 0 3.846 -2.23", "Cu 0 -3.857 -2.217"]}, "Al on the Cu site 2b": {"place in the crystal, Å": [0.0, -2.57, -1.488], "nearest atoms, from there": ["Al 0 0 0.088", "Cu 0 -1.265 -2.21", "Cu 0 1.265 -2.21", "Cu -2.089 -1.301 0.736", "Cu -2.089 1.301 0.736", "Cu 2.089 -1.301 0.736", "Cu 2.089 1.301 0.736", "Cu 0 -1.317 2.233", "Cu 0 1.317 2.233", "Al -2.16 0 -1.539", "Al 2.16 0 -1.539", "Al 0 2.671 -0.002", "Al 0 -2.671 -0.002", "Al -2.092 0 2.981", "Al 2.092 0 2.981", "Cu -2.097 2.575 -1.504", "Cu -2.097 -2.575 -1.504", "Cu 2.097 -2.575 -1.504", "Cu 2.097 2.575 -1.504", "Cu -4.188 0 0", "Cu 4.188 0 0", "Cu -2.094 -2.573 2.974", "Cu -2.094 2.573 2.974", "Cu 2.094 2.573 2.974", "Cu 2.094 -2.573 2.974", "Cu 0 0 4.457"]}, "Al on the Cu site 4e": {"place in the crystal, Å": [0.0, -3.85, -3.742], "nearest atoms, from there": ["Al 0 -0.002 -0.043", "Cu 0 2.547 0.008", "Cu -2.091 -0.015 -1.468", "Cu 0 1.258 2.222", "Cu 2.091 -0.015 -1.468", "Cu -2.079 -1.27 0.773", "Cu 2.079 -1.27 0.773", "Cu 0 -2.57 0.002", "Cu 0 1.256 -2.249", "Al -2.17 1.328 0.798", "Al 2.17 1.328 0.798", "Al 0 -1.338 2.325", "Al 0 -1.342 -2.348", "Cu -2.09 -2.568 -1.469", "Cu 2.09 -2.568 -1.469", "Cu -2.096 2.566 -1.468", "Cu 2.096 2.566 -1.468", "Cu -2.096 -0.004 3.016", "Cu 2.096 -0.004 3.016", "Cu -4.188 0 0.001", "Cu 4.188 0 0.001", "Al 0 3.833 -2.229", "Al 0 3.845 2.243", "Al -2.091 -3.855 0.767", "Al 2.091 -3.855 0.767"]}, "Cu on the Al site": {"place in the crystal, Å": [0.0, 0.0, -1.5], "nearest atoms, from there": ["Cu 0 0 -0.004", "Cu 0 -2.554 0.009", "Cu 0 2.554 0.009", "Cu -2.085 0 -1.481", "Cu -2.084 -1.273 0.759", "Cu -2.084 1.273 0.759", "Cu 2.084 1.273 0.759", "Cu 2.085 0 -1.481", "Cu 2.084 -1.273 0.759", "Cu 0 1.274 2.223", "Cu 0 -1.274 2.223", "Cu 0 -1.285 -2.224", "Cu 0 1.285 -2.224", "Al -2.091 -2.564 -1.475", "Al -2.091 2.564 -1.475", "Al 2.091 2.564 -1.475", "Al 2.091 -2.564 -1.475", "Cu -2.091 0 2.98", "Cu 2.091 0 2.98", "Al -4.188 0 0", "Al 4.188 0 0", "Cu 0 3.842 2.232", "Cu 0 -3.842 2.232", "Cu -2.091 1.279 -3.711", "Cu -2.091 -1.279 -3.711", "Cu 2.091 -1.279 -3.711", "Cu 2.091 1.279 -3.711"]}}, "run_times": ["r²SCAN relaxation of the perfect crystal (8 atoms): 49 s on 8 vCPUs (AMD EPYC).", "r²SCAN relaxations from several starts, without symmetry, in the DFT code, 8 runs (63 to 65 atoms): 483 to 3,548 s each on 16 vCPUs (AMD EPYC).", "r²SCAN relaxation, 9 runs (191 to 193 atoms): 254 to 787 s each on 16 vCPUs (AMD EPYC, Intel Xeon).", "r²SCAN relaxation, in which at least one calculation stopped for want of memory, 3 runs: 876 to 1,809 s each on 16 vCPUs (AMD EPYC).", "r²SCAN relaxation, 3 runs (193 atoms): 31 to 58 s each on one H200.", "r²SCAN search for lower electronic states in the DFT code, 8 runs (63 to 65 atoms): 442 to 583 s each on 16 vCPUs (AMD EPYC).", "PBEsol stresses of the perfect crystal, for its volume, in the DFT code (8 atoms): 100 s on 8 vCPUs (AMD EPYC).", "PBEsol search for lower electronic states in the DFT code, 8 runs (63 to 65 atoms): 186 to 371 s each on 16 vCPUs (AMD EPYC).", "RPBE stresses of the perfect crystal, for its volume, in the DFT code (8 atoms): 96 s on 8 vCPUs (AMD EPYC).", "RPBE search for lower electronic states in the DFT code, 8 runs (63 to 65 atoms): 191 to 293 s each on 16 vCPUs (AMD EPYC).", "r²SCAN residual resistivity in the DFT code, in which at least one calculation stopped for want of memory, 4 runs: 121 to 569 s each on 16 vCPUs (AMD EPYC).", "r²SCAN residual resistivity in the DFT code, 4 runs (191 to 193 atoms): 30 to 39 s each on one H200.", "PBEsol residual resistivity in the DFT code, in which at least one calculation stopped for want of memory, 4 runs: 119 to 566 s each on 16 vCPUs (AMD EPYC).", "PBEsol residual resistivity in the DFT code, 4 runs (191 to 193 atoms): 23 to 29 s each on one H200.", "RPBE residual resistivity in the DFT code, in which at least one calculation stopped for want of memory, 4 runs: 5 to 213 s each on 16 vCPUs (AMD EPYC).", "RPBE residual resistivity in the DFT code, 4 runs (191 to 193 atoms): 25 to 30 s each on one H200.", "LAK stresses of the perfect crystal, for its volume, in the DFT code (8 atoms): 55 s on 8 vCPUs (AMD EPYC).", "LAK residual resistivity in the DFT code, in which at least one calculation stopped for want of memory, 4 runs: 6 to 258 s each on 16 vCPUs (AMD EPYC).", "LAK residual resistivity in the DFT code, 4 runs (191 to 193 atoms): 33 to 42 s each on one H200.", "r²SCAN residual resistivity in the DFT code, 18 runs (63 to 192 atoms): 123 to 874 s each on 16 vCPUs (AMD EPYC, Intel Xeon).", "r²SCAN single point on the perfect supercell in the DFT code, 2 runs (64 to 192 atoms): 45 to 227 s each on 16 vCPUs (AMD EPYC, Intel Xeon).", "PBEsol single point on the perfect supercell in the DFT code (192 atoms): 98 s on 16 vCPUs (AMD EPYC).", "RPBE single point on the perfect supercell in the DFT code (192 atoms): 155 s on 16 vCPUs (AMD EPYC).", "r²SCAN stresses of the perfect crystal, for its volume, in the DFT code (8 atoms): 63 s on 8 vCPUs (Intel Xeon).", "PBEsol residual resistivity in the DFT code, 4 runs (191 to 192 atoms): 503 to 636 s each on 16 vCPUs (AMD EPYC).", "RPBE residual resistivity in the DFT code, 4 runs (191 to 192 atoms): 503 to 774 s each on 16 vCPUs (AMD EPYC, Intel Xeon).", "LAK residual resistivity in the DFT code, 4 runs (191 to 192 atoms): 713 to 777 s each on 16 vCPUs (AMD EPYC)."]}